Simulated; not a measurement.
{"property": "core-level binding energies and their shifts (XPS)", "surface": "bare MgO(100)", "species": "ClF3 (chlorine trifluoride), adsorbed whole. 2 of its F are each bonded to 1 Mg of the surface; its Cl is bonded to 1 O of the surface.", "structure_from": "r²SCAN+rVV10 in our DFT code relaxed it, after a search with a learned potential. It's the lowest structure found in which the adsorbate stays whole, but the search also met a lower product of a reaction. In that functional it lies at -1.93 eV from the clean slab and the free adsorbate.", "series": ["Core levels after adsorption of fluorinating gases on bare MgO(100), changing the gas", "Core levels after adsorption of the compounds MF3 on bare MgO(100), changing the central atom M", "Core levels after adsorption of ClF3 on bare oxides, changing the oxide"], "slab": "The slab was cut from the bulk crystal, with 3 planes, of which the lowest is held. Its back is bare and relaxed. Here its cell has 48 Mg, 48 O, Cl and 3 F in all, on 1.41 nm², which makes 0.71 of the added species per nm².", "definition": "A binding energy is the energy that takes one electron out of that atom's core shell, with the other electrons relaxed and the nuclei held, as in the main line of an X-ray photoelectron spectrum (XPS). It counts from the clean face's vacuum level, with the substrate's own lines held where they are on the clean face, as spectra are aligned in practice. A measured spectrum counts from the sample's Fermi level, and so lies several eV lower, so it's the distances between the lines here, the substrate's included, that compare with one. A shift is this line less the other, so that a positive one is a higher binding energy. Its initial-state part is the change in the depth of the shell's Kohn–Sham level without a hole, and its final-state part is the rest, which is negative where the hole is better screened. Satellites, multiplets and vibrations are left out.", "method": "Plane-wave PAW DFT in VASP 6.6.1, in r²SCAN, HSE06 and PBEsol, all on that one structure, with a cutoff of 450 eV, real-space projectors, Gaussian smearing of 0.05 eV, the Γ point, and the Coulomb kernel cut off across the vacuum. The PAW files are Mg_GW, O, Cl_GW and F. Each energy is the difference of two self-consistent total energies, with and without the hole (ΔSCF). The hole is spherical and has no spin, and the rest of the core is frozen. The runs have no spin. The electron leaves the slab. Our own classical correction turns the thin slab, with a hole in every cell, into a thick solid with one hole. It treats the hole as a charge in a layered dielectric (after Komsa and Pasquarello, Phys. Rev. Lett. 110, 095505, 2013), whose permittivity is the slab's own answer to a field in r²SCAN. With a hole the bands' fillings are held, with few or no empty bands, so VASP's warnings of too few bands and of their order are expected. The energy is minimised until a step gains under 3 meV, or for at most 16 steps (twice, if those still gain over 30), in PBEsol from the ground state's orbitals, and then in each other functional from the last one's. That aims at the state which grows out of the ground state, though where the hole pulls an empty level down, electrons can drift into it. Charges are Bader's, from critic2, and count the hole's own. They're only a rough guide to a shift, since a hole makes its atom's basin swell, and the border between two atoms of one element moves easily. So a species' gain of Bader electrons overstates what the hole draws from the slab, most of all where its atom is bonded to the surface. A bond here is a distance within about 0.4 Å of the sum of two covalent radii.", "scale": "The calculation gives only differences, so each functional is made to match one measured line of each element, which no shift depends on: Cl 2p3/2 at 207.39 eV in HCl gas (as given by Beach, 1985); F 1s at 694.31 eV in HF gas (as given by Beach, 1985); Mg 2p3/2 at 49.5 eV from the Fermi level in magnesium (as given by the X-Ray Data Booklet), with HSE06 made to match r²SCAN on MgCp2 gas instead; O 1s at 539.9 eV in H2O gas (as given by Ozaki et al., 2016). ", "known_errors": "Our lab check was on OH, water and small molecules on oxides, half of them on TiO₂. r²SCAN missed 14 measured shifts between two lines of one element in one sample by 0.30 eV on average, or 11% of their mean size (HSE06 by 0.31 eV and PBEsol by 0.29 eV), and by 1.1 at most, and had the right sign in 14 of the 14 of 0.2 eV or more. It missed 4 distances between lines of unlike elements by 0.34 eV on average, or 0.16% (HSE06 by 0.26 eV and PBEsol by 0.53 eV), and by 0.5 at most. That met our own marks. It had no case like this one, with such a species on this sort of substrate, so these values' errors may be larger. The scale of Mg is set in a metallic crystal, and carries over to other materials less well. On such scales r²SCAN's binding energies of gases were off from measurements by -0.1 to +0.1 eV for Sn, -1.2 to -0.3 eV for Ti, -1.1 to -0.3 eV for Cr, +0.3 to +0.4 eV for Fe and +0.2 to +0.9 eV for Co (at most 0.3%), and no other element was tested. A distance between such a line and another element's has that error too, and shifts between like compounds should be surer. On the molecules by which we chose the PAW files, r²SCAN's shifts differed on average from those of all-electron PySCF, whose whole core relaxes, by 0.09 eV for Cl (3%; 7 molecules; 0.03 eV in the final-state part alone), 0.03 eV for F (3%; 8 molecules; 0.01 eV in the final-state part alone), 0.29 eV for Mg (12%; 4 molecules; 0.07 eV in the final-state part alone) and 0.03 eV for O (2%; 8 molecules; 0.05 eV in the final-state part alone). In tests on a few insulators and semiconductors, a line moved by 0.03 eV on average and 0.16 at most with the holes twice as far apart, at the same coverage (21 holes, in PBEsol); by 0.03 eV on average and 0.10 at most with a thicker slab (9 holes, in PBEsol); by 0.01 eV on average and 0.08 at most with a finer k-mesh (15 holes, in PBEsol); by 0.03 eV on average and 0.13 at most with a cutoff of 600 eV and exact projectors (9 holes, in r²SCAN). Between our thin slabs of one compound, the distance of the substrate's own lines from each other varies by up to about 0.4 eV (0.7 in SrTiO₃). No shift of a surface species from a free molecule was checked against measurements, and such a one also has the error of the face's vacuum level. The lines are for this coverage, and include the field of the species in the other cells. In three PBEsol tests outside metals, a quarter of the coverage moved a line by 0.14 to 0.37 eV, or 14 to 27% of the species' change to the vacuum level. A line also depends on its structure: bonds 0.02 Å shorter moved one molecule's Hf 4f by 0.22 eV.", "substrate": {"about": "Its own lines are of a hole on one atom near the clean slab's middle, which is only 2 Å under its outermost atoms, moved by their initial-state shifts to the mean of that element's atoms there.", "binding_energy_eV": {"Mg 2p3/2": {"r²SCAN": 53.14, "HSE06": 53.14, "PBEsol": 53.01}, "O 1s": {"r²SCAN": 533.87, "HSE06": 533.69, "PBEsol": 534.04}}, "electronic_permittivity_in_the_slab's_middle_in_r²SCAN": 3.2, "change_of_the_vacuum_level_from_the_clean_face's_in_r²SCAN_eV": 0.99}, "lines": [{"line": "Cl 2p3/2", "atom": "Cl1", "which_is": "Cl in ClF3, bonded to 3 F, and to O of the surface", "atoms_like_it_with_itself": 1, "bond_lengths_ang": {"F": [1.76, 1.86, 1.86], "surface O": [1.94]}, "height_over_the_clean_face's_outermost_heavy_atom_ang": 2.1, "binding_energy_eV": {"r²SCAN": null, "HSE06": null, "PBEsol": null}}, {"line": "F 1s", "atom": "F2", "which_is": "F in ClF3, bonded to Cl, and to Mg of the surface", "atoms_like_it_with_itself": 2, "bond_lengths_ang": {"Cl": [1.86], "surface Mg": [2.05]}, "height_over_the_clean_face's_outermost_heavy_atom_ang": 2.1, "doubt": "Its energy was slow to settle, probably as electrons drifted into a level that the hole pulls down. So every functional's value may include some or all of that transfer, and a measured line may be split, or lie higher. ", "binding_energy_eV": {"r²SCAN": 689.03, "HSE06": 689.05, "PBEsol": 689.14}, "shifts": [{"from": "free ClF3's F bonded to Cl (the mean of 2 such atoms, at 692.35 eV in r²SCAN)", "eV": {"r²SCAN": -3.33, "HSE06": -3.18, "PBEsol": -3.3}, "initial-state_part_in_r²SCAN_eV": -1.33, "final-state_part_in_r²SCAN_eV": -2.0}], "in_r²SCAN": {"bader_charge_without_and_with_the_hole_e": [-0.56, 0.02], "species'_gain_of_bader_electrons_with_the_hole": 0.39, "correction_for_the_hole's_images_already_included_eV": 2.04}}, {"line": "F 1s", "atom": "F3", "which_is": "F in ClF3, bonded to Cl", "atoms_like_it_with_itself": 1, "bond_lengths_ang": {"Cl": [1.76]}, "height_over_the_clean_face's_outermost_heavy_atom_ang": 3.9, "doubt": "Its energy was slow to settle, probably as electrons drifted into a level that the hole pulls down. So every functional's value may include some or all of that transfer, and a measured line may be split, or lie higher. ", "binding_energy_eV": {"r²SCAN": 688.43, "HSE06": 688.34, "PBEsol": 688.53}, "shifts": [{"from": "free ClF3's F bonded to Cl (the one at 694.77 eV in r²SCAN, 1.61 Å from its heavy neighbour)", "eV": {"r²SCAN": -6.35, "HSE06": -6.53, "PBEsol": -6.1}, "initial-state_part_in_r²SCAN_eV": -3.95, "final-state_part_in_r²SCAN_eV": -2.4}], "in_r²SCAN": {"bader_charge_without_and_with_the_hole_e": [-0.46, 0.08], "species'_gain_of_bader_electrons_with_the_hole": 0.49, "correction_for_the_hole's_images_already_included_eV": 2.19}}, {"line": "Mg 2p3/2", "atom": "Mg4", "which_is": "surface Mg bonded to 5 O, and to F of the species", "atoms_like_it_with_itself": 2, "bond_lengths_ang": {"O": [2.03, 2.12, 2.12, 2.16, 2.21], "species F": [2.05]}, "height_over_the_clean_face's_outermost_heavy_atom_ang": 0.1, "binding_energy_eV": {"r²SCAN": 53.82, "HSE06": 53.88, "PBEsol": 53.68}, "shifts": [{"from": "the substrate's own line", "eV": {"r²SCAN": 0.68, "HSE06": 0.74, "PBEsol": 0.68}, "initial-state_part_in_r²SCAN_eV": 0.43, "final-state_part_in_r²SCAN_eV": 0.25}], "in_r²SCAN": {"bader_charge_without_and_with_the_hole_e": [1.68, 2.3], "correction_for_the_hole's_images_already_included_eV": 1.93}}, {"line": "O 1s", "atom": "O5", "which_is": "surface O bonded to 5 Mg, and to Cl of the species", "atoms_like_it_with_itself": 1, "bond_lengths_ang": {"Mg": [2.2, 2.2, 2.2, 2.21, 2.38], "species Cl": [1.94]}, "height_over_the_clean_face's_outermost_heavy_atom_ang": 0.2, "doubt": "Its energy was slow to settle, probably as electrons drifted into a level that the hole pulls down. So every functional's value may include some or all of that transfer, and a measured line may be split, or lie higher. ", "binding_energy_eV": {"r²SCAN": 535.15, "HSE06": 535.03, "PBEsol": 535.3}, "shifts": [{"from": "the substrate's own line", "eV": {"r²SCAN": 1.28, "HSE06": 1.34, "PBEsol": 1.26}, "initial-state_part_in_r²SCAN_eV": 1.97, "final-state_part_in_r²SCAN_eV": -0.69}], "in_r²SCAN": {"bader_charge_without_and_with_the_hole_e": [-1.27, -0.81], "correction_for_the_hole's_images_already_included_eV": 2.04}}], "agreement_of_the_functionals": {"shifts_whose_sign_they_agree_on": 4, "shifts_whose_sign_they_disagree_on": 0, "their_mean_span": "0.18 eV, or 6% of the shifts' mean size"}, "clean_face's_top_atoms'_binding_energies_in_r²SCAN_eV": ["O bonded to 5 Mg, 0.0 Å deep: 533.71", "Mg bonded to 5 O, 0.0 Å deep: 53.87"], "structure": {"about": "In Å, with z along the outward normal. The atoms with lines are numbered, and the rest of the species and the slab's nearest atoms follow.", "cell_ang": [[11.866, 0.0, 0.0], [0.0, 11.866, 0.0], [0.0, 0.0, 19.0]], "atoms": ["Cl1 0.00 0.00 0.00", "F2 1.31 -1.31 -0.05", "F3 0.00 0.00 1.76", "Mg4 1.56 -1.56 -2.06", "O5 0.00 0.00 -1.94", "F -1.31 1.31 -0.05", "O 2.99 -2.99 -2.15", "Mg -1.56 1.56 -2.06", "O -0.02 -2.97 -2.16", "O 2.97 0.02 -2.16", "O 1.47 -1.47 -4.22", "Mg -1.55 -1.55 -2.18", "Mg 1.55 1.55 -2.18", "Mg 0.00 0.00 -4.31", "Mg 1.48 -4.46 -2.17", "Mg 4.46 -1.48 -2.17", "Mg 2.97 -2.97 -4.25", "O 0.02 2.97 -2.16", "O -2.97 -0.02 -2.16", "Mg 0.01 -2.97 -4.24", "Mg 2.97 -0.01 -4.24", "O -1.47 1.47 -4.22", "O -1.47 -1.47 -4.24", "O 1.47 1.47 -4.24", "O -2.99 2.99 -2.15"]}, "run_times": ["the ground state of a slab in VASP, in PBEsol and then r²SCAN and then HSE06, with its answer to a field (100 atoms): 548 s on 16 vCPUs (Intel Xeon).", "a core hole of a slab in VASP, in PBEsol and then r²SCAN and then HSE06, 5 runs (100 atoms): 384 to 880 s each on 16 vCPUs (AMD EPYC, Intel Xeon).", "a core hole of a slab in VASP, in r²SCAN and then HSE06 (100 atoms): 534 s on 16 vCPUs (AMD EPYC)."]}